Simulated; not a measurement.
{"formula": "KTiCl3", "space_group": "P1", "property": "surface energy and band edges", "of": {"face": "(0 0 1)", "terminations": ["2 Cl, with K2Ti2Cl2 at 1.72 Å beneath it as cut", "Cl, with Cl at 0.36 Å beneath it as cut"]}, "method": {"name": "r²SCAN+U+rVV10 (U = 1.4 eV on Ti) on a slab", "program": "dft"}, "notes": ["The cut isn't flat, but goes round some atoms.", "The cut breaks 16.1 K–Cl (3.16 to 3.89 Å) bonds per nm², for the two new faces together.", "The slab's two sides differ, so its energy and stress are their means, and any pair of numbers is in the order of the terminations.", "The slab is bare and stoichiometric. A learned potential (PET-OMat) chose its cut and starting positions, from which r²SCAN+U+rVV10 relaxed it, with its middle held.", "The remaining notes are on the crystal's structure and ground state.", "In our tests on five chlorides and bromides, the gap in r²SCAN with a U was up to 1.5 eV too narrow.", "r²SCAN+U+rVV10 can choose the wrong magnetic order, or give one to a crystal that really has none.", "With a U, an order of the d orbitals can distort a crystal far more than it really does."], "caution": "Some of these results are doubtful; see the notes after them.", "values": {"mean_surface_energy_J_per_m2": null, "ionisation_energy_eV": null, "electron_affinity_eV": null}, "structure": {"cell": {"a": 6.321, "b": 11.806, "c": 11.939, "alpha": 60.59, "beta": 89.99, "gamma": 89.98}, "sites": [["K", "1a", 0, 0, 0], ["K", "1a", 0.0004, 0.3388, 0.3195], ["K", "1a", 0.0103, 0.6608, 0.6597], ["K", "1a", 0.4973, 0.3238, 0.6746], ["K", "1a", 0.4965, 0.6643, 0.9899], ["K", "1a", 0.5065, 0.0061, 0.3323], ["Ti", "1a", 0.1582, 0.3316, 0.9967], ["Ti", "1a", 0.3642, 0.9998, 0.6623], ["Ti", "1a", 0.3716, 0.6654, 0.3292], ["Ti", "1a", 0.6447, 0.3322, 0.9959], ["Ti", "1a", 0.8502, 0.9989, 0.6634], ["Ti", "1a", 0.8572, 0.6645, 0.3303], ["Cl", "1a", 0.1079, 0.0328, 0.484], ["Cl", "1a", 0.1077, 0.1441, 0.7], ["Cl", "1a", 0.1091, 0.8176, 0.8087], ["Cl", "1a", 0.1146, 0.6912, 0.1525], ["Cl", "1a", 0.1153, 0.8169, 0.3577], ["Cl", "1a", 0.1165, 0.4848, 0.4802], ["Cl", "1a", 0.3999, 0.506, 0.833], ["Cl", "1a", 0.4005, 0.1677, 0.9835], ["Cl", "1a", 0.4008, 0.3239, 0.1692], ["Cl", "1a", 0.6071, 0.9754, 0.8428], ["Cl", "1a", 0.608, 0.8439, 0.6343], ["Cl", "1a", 0.609, 0.1814, 0.5091], ["Cl", "1a", 0.6152, 0.5207, 0.2862], ["Cl", "1a", 0.6146, 0.6279, 0.5135], ["Cl", "1a", 0.6158, 0.8503, 0.1843], ["Cl", "1a", 0.8998, 0.1598, 0.1578], ["Cl", "1a", 0.9002, 0.4937, 0.0071], ["Cl", "1a", 0.9007, 0.3407, 0.8264]], "relaxed_in": "r²SCAN+U+rVV10 (U = 1.4 eV on Ti)", "starting_structure": "a calculated one from the Materials Project", "slab": {"atoms": 120, "thickness_A": 20.8, "surface_cell": {"a": 12.64, "b": 13.39, "gamma": 118.1}}}, "ground_state": {"method": "r²SCAN+U+rVV10", "program": "dft", "energy_above_hull_meV_per_atom": 10, "magnetic_order": "antiferromagnetic", "kind_of_order_is_decided_in_this_method": false}, "notes_on_the_results": {"notes": ["More than 3.5 Å below the face, neighbouring atoms move 1.2 Å against each other as the slab relaxes, so it may no longer be a piece of this crystal. So its figures are unreliable, and none is given as a value.", "In the slab, the orbitals that have a U started from the crystal's own filling. The free atoms were slightly shaken. Some or all of the outer Ti ions ended in another filling than the crystal's. The outer ions' other fillings weren't searched, and one may lie lower.", "The remaining notes are on the crystal's structure and ground state.", "The crystal's relaxation began in space group P6_3 with 30 atoms in the primitive cell, and didn't keep that symmetry.", "Started from a learned potential's guess instead, DFT relaxes the crystal into another form, with space group P1 and 25.73 Å³ per atom, which is 6 meV per atom lower.", "The crystal lies 10 meV per atom above another structure of this formula, one from our own calculations in space group Pnma."], "on_the_method": {"known_error": "None applies, since it gives no value."}}, "run_times": {"this_property": ["The learned potential PET-OMat, first guess at the structure, which DFT may not use (60 atoms): 15 s on 4 vCPUs (AMD EPYC).", "The learned potential PET-OMat, screening and relaxations of candidate slabs, 6 runs: from 11 s (at most 96 atoms) to 8.7 min (at most 200 atoms, 12 faces) on 16 vCPUs (Intel Xeon), summing to 15 min.", "r²SCAN+U+rVV10 single point, 15 runs (spin-polarised): from 63 s (60 atoms, 10 k-points) to 19 min (180 atoms, 4 k-points, cell with vacuum) on 16 vCPUs (AMD EPYC), summing to 83 min.", "r²SCAN+U+rVV10 single point, 3 runs (spin-polarised): from 6.6 min (60 atoms, 165 k-points) to 3.6 h (180 atoms, 15 k-points, cell with vacuum) on 32 vCPUs, summing to 4.0 h.", "r²SCAN+U+rVV10 relaxation in a fixed cell, 4 runs (spin-polarised): from 2.4 min (60 atoms, 10 k-points, 5 steps) to 10 min (120 atoms, 2 k-points, cell with vacuum, 5 steps) on 16 vCPUs, summing to 20 min.", "r²SCAN+U+rVV10 relaxation in a fixed cell, 5 runs (spin-polarised, cell with vacuum): from 6.5 min (180 atoms, 2 k-points, 5 steps) to 21 min (120 atoms, 4 k-points, 10 steps) on 32 vCPUs, summing to 74 min.", "r²SCAN+U+rVV10 single point with band energies, 2 runs (spin-polarised): 54 s (60 atoms, 8 k-points, bands at 1 k-point) and 13 min (180 atoms, 2 k-points, bands at 10 k-points, cell with vacuum) on 16 vCPUs (AMD EPYC).", "HSE06 single point with band energies (60 atoms, 4 k-points, bands at 2 k-points, spin-polarised): 4.1 min on 32 vCPUs (AMD EPYC).", "HSE06 single point, with its SCF unconverged, 2 runs (120 atoms, 1 k-point, spin-polarised, cell with vacuum): 8.9 to 18 min each on 32 vCPUs.", "Together these used 220 vCPU-hours.", "These runs were for 6 cuts of its faces together."]}}